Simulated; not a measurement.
{"series": "Ions by the loss of I from GaClₙI, in the gas", "what_changes": "the number of Cl ligands, n", "about": "These values are gathered from the members' own records, and the series may have further members that aren't given here. A pair of members is compared in the methods that have both. The methods disagree on it if two put it in opposite orders, each by more than any stated margin, and it's otherwise too close to tell if one is within that margin. Signs are counted likewise. A percentage is null where the mean size is within the margin. Agreement between methods doesn't show that they're right.", "quantities": [{"quantity": "the threshold at 0 K of dissociative attachment, with the electron on what is lost, in eV", "methods_and_checks": ["A threshold is the least energy that an electron has to bring for the parts at rest, with no barrier or resonance calculated, and a negative one means that the step gives out energy. Single points in PySCF, in a triple-zeta basis with diffuse functions (quadruple zeta for CCSD(T)), on ωB97X-D3(BJ) structures, with a shared spin–orbit shift and, unless the value is vertical, zero-point energy. A member may never have been made. Each ion has the lowest form that any start reached. Other isomers weren't searched for, and may lie lower. Thresholds of attachment aren't checked against measurements."], "members": [{"member": "e⁻ + GaI → Ga + I⁻", "ωB97M-V": 0.42, "PBE0-D3(BJ)": 0.52, "r²SCAN-D4": 0.51, "B2GP-PLYP-D3(BJ)": 0.6, "CCSD(T)": 0.43}, {"member": "e⁻ + GaClI → GaCl + I⁻", "ωB97M-V": -2.17, "PBE0-D3(BJ)": -1.93, "r²SCAN-D4": -1.88, "B2GP-PLYP-D3(BJ)": -1.97, "CCSD(T)": -2.14}, {"member": "e⁻ + GaCl2I → GaCl2 + I⁻", "ωB97M-V": -0.11, "PBE0-D3(BJ)": -0.07, "r²SCAN-D4": -0.13, "B2GP-PLYP-D3(BJ)": 0.03, "CCSD(T)": -0.03}], "agreement": {"margin": 0.05, "all methods": {"on_each_member's_sign": {"agree": 2, "disagree": 0, "too_close_to_tell": 1}, "on_each_pair's_order": {"agree": 3, "disagree": 0}}, "PBE0-D3(BJ) against ωB97M-V": {"on_each_member's_sign": {"agree": 3, "disagree": 0}, "on_each_pair's_order": {"agree": 3, "disagree": 0}, "mean_difference": 0.127, "mean_absolute_difference_as_percent_of_the_mean_size": 14.1, "mean_absolute_difference_in_changes_between_members_as_percent_of_their_mean_size": 7.7}, "r²SCAN-D4 against ωB97M-V": {"on_each_member's_sign": {"agree": 3, "disagree": 0}, "on_each_pair's_order": {"agree": 3, "disagree": 0}, "mean_difference": 0.12, "mean_absolute_difference_as_percent_of_the_mean_size": 14.8, "mean_absolute_difference_in_changes_between_members_as_percent_of_their_mean_size": 12.0}, "B2GP-PLYP-D3(BJ) against ωB97M-V": {"on_each_member's_sign": {"agree": 2, "disagree": 0, "too_close_to_tell": 1}, "on_each_pair's_order": {"agree": 3, "disagree": 0}, "mean_difference": 0.173, "mean_absolute_difference_as_percent_of_the_mean_size": 19.3, "mean_absolute_difference_in_changes_between_members_as_percent_of_their_mean_size": 2.3}, "CCSD(T) against ωB97M-V": {"on_each_member's_sign": {"agree": 2, "disagree": 0, "too_close_to_tell": 1}, "on_each_pair's_order": {"agree": 3, "disagree": 0}, "mean_difference": 0.04, "mean_absolute_difference_as_percent_of_the_mean_size": 4.4, "mean_absolute_difference_in_changes_between_members_as_percent_of_their_mean_size": 2.7}}}, {"quantity": "the threshold at 0 K of dissociative ionisation, in eV", "methods_and_checks": ["A threshold is the least energy that an electron has to bring for the parts at rest, with no barrier or resonance calculated, and a negative one means that the step gives out energy. Single points in PySCF, in a triple-zeta basis with diffuse functions (quadruple zeta for CCSD(T)), on ωB97X-D3(BJ) structures, with a shared spin–orbit shift and, unless the value is vertical, zero-point energy. A member may never have been made. Each ion has the lowest form that any start reached. Other isomers weren't searched for, and may lie lower. The check that follows covers only the members that are marked as within it. On 16 measured thresholds of dissociative ionisation (of halomethanes, three hydrides and three carbonyls), ωB97M-V is off by a mean of 0.25 eV (2.1%), which passes the limit of 3% that was set beforehand, as do its trends."], "members": [{"member": "e⁻ + GaI → Ga⁺ + I + 2 e⁻", "ωB97M-V": 9.26, "PBE0-D3(BJ)": 9.53, "r²SCAN-D4": 9.68, "B2GP-PLYP-D3(BJ)": 9.46, "CCSD(T)": 9.35}, {"member": "e⁻ + GaClI → GaCl⁺ + I + 2 e⁻", "ωB97M-V": 10.68, "PBE0-D3(BJ)": 10.85, "r²SCAN-D4": 10.96, "B2GP-PLYP-D3(BJ)": 10.79, "CCSD(T)": 10.74}, {"member": "e⁻ + GaCl2I → GaCl2⁺ + I + 2 e⁻", "ωB97M-V": 10.94, "PBE0-D3(BJ)": 11.07, "r²SCAN-D4": 11.14, "B2GP-PLYP-D3(BJ)": 11.05, "CCSD(T)": 11.03}], "agreement": {"margin": 0.05, "all methods": {"on_each_member's_sign": {"agree": 3, "disagree": 0}, "on_each_pair's_order": {"agree": 3, "disagree": 0}}, "PBE0-D3(BJ) against ωB97M-V": {"on_each_member's_sign": {"agree": 3, "disagree": 0}, "on_each_pair's_order": {"agree": 3, "disagree": 0}, "mean_difference": 0.19, "mean_absolute_difference_as_percent_of_the_mean_size": 1.8, "mean_absolute_difference_in_changes_between_members_as_percent_of_their_mean_size": 8.3}, "r²SCAN-D4 against ωB97M-V": {"on_each_member's_sign": {"agree": 3, "disagree": 0}, "on_each_pair's_order": {"agree": 3, "disagree": 0}, "mean_difference": 0.3, "mean_absolute_difference_as_percent_of_the_mean_size": 2.9, "mean_absolute_difference_in_changes_between_members_as_percent_of_their_mean_size": 13.1}, "B2GP-PLYP-D3(BJ) against ωB97M-V": {"on_each_member's_sign": {"agree": 3, "disagree": 0}, "on_each_pair's_order": {"agree": 3, "disagree": 0}, "mean_difference": 0.14, "mean_absolute_difference_as_percent_of_the_mean_size": 1.4, "mean_absolute_difference_in_changes_between_members_as_percent_of_their_mean_size": 5.4}, "CCSD(T) against ωB97M-V": {"on_each_member's_sign": {"agree": 3, "disagree": 0}, "on_each_pair's_order": {"agree": 3, "disagree": 0}, "mean_difference": 0.08, "mean_absolute_difference_as_percent_of_the_mean_size": 0.8, "mean_absolute_difference_in_changes_between_members_as_percent_of_their_mean_size": 1.8}}}, {"quantity": "the threshold at 0 K of dissociative attachment, with the electron on what remains, in eV", "methods_and_checks": ["A threshold is the least energy that an electron has to bring for the parts at rest, with no barrier or resonance calculated, and a negative one means that the step gives out energy. Single points in PySCF, in a triple-zeta basis with diffuse functions (quadruple zeta for CCSD(T)), on ωB97X-D3(BJ) structures, with a shared spin–orbit shift and, unless the value is vertical, zero-point energy. A member may never have been made. Each ion has the lowest form that any start reached. Other isomers weren't searched for, and may lie lower. Thresholds of attachment aren't checked against measurements."], "members": [{"member": "e⁻ + GaI → Ga⁻ + I", "note": "One determinant may give only part of the spin–orbit lowering of the free Ga⁻, so thresholds that produce it may be too high.", "ωB97M-V": 3.17, "PBE0-D3(BJ)": 3.16, "r²SCAN-D4": 3.09, "B2GP-PLYP-D3(BJ)": 3.34, "CCSD(T)": 3.12}, {"member": "e⁻ + GaClI → GaCl⁻ + I", "ωB97M-V": 0.6, "PBE0-D3(BJ)": 0.77, "r²SCAN-D4": 0.8, "B2GP-PLYP-D3(BJ)": 0.78, "CCSD(T)": 0.61}, {"member": "e⁻ + GaCl2I → GaCl2⁻ + I", "ωB97M-V": -0.3, "PBE0-D3(BJ)": -0.08, "r²SCAN-D4": -0.07, "B2GP-PLYP-D3(BJ)": -0.08, "CCSD(T)": -0.19}], "agreement": {"margin": 0.05, "all methods": {"on_each_member's_sign": {"agree": 3, "disagree": 0}, "on_each_pair's_order": {"agree": 3, "disagree": 0}}, "PBE0-D3(BJ) against ωB97M-V": {"on_each_member's_sign": {"agree": 3, "disagree": 0}, "on_each_pair's_order": {"agree": 3, "disagree": 0}, "mean_difference": 0.127, "mean_absolute_difference_as_percent_of_the_mean_size": 9.8, "mean_absolute_difference_in_changes_between_members_as_percent_of_their_mean_size": 6.6}, "r²SCAN-D4 against ωB97M-V": {"on_each_member's_sign": {"agree": 3, "disagree": 0}, "on_each_pair's_order": {"agree": 3, "disagree": 0}, "mean_difference": 0.117, "mean_absolute_difference_as_percent_of_the_mean_size": 12.5, "mean_absolute_difference_in_changes_between_members_as_percent_of_their_mean_size": 8.9}, "B2GP-PLYP-D3(BJ) against ωB97M-V": {"on_each_member's_sign": {"agree": 3, "disagree": 0}, "on_each_pair's_order": {"agree": 3, "disagree": 0}, "mean_difference": 0.19, "mean_absolute_difference_as_percent_of_the_mean_size": 14.0, "mean_absolute_difference_in_changes_between_members_as_percent_of_their_mean_size": 1.4}, "CCSD(T) against ωB97M-V": {"on_each_member's_sign": {"agree": 3, "disagree": 0}, "on_each_pair's_order": {"agree": 3, "disagree": 0}, "mean_difference": 0.0233, "mean_absolute_difference_as_percent_of_the_mean_size": 4.2, "mean_absolute_difference_in_changes_between_members_as_percent_of_their_mean_size": 4.6}}}]}